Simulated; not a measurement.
{"formula": "CaCuO2", "space_group": "P2_1/m", "property": "relaxed structure and formation energy", "method": {"name": "r²SCAN", "program": "dft", "known_error": "On oxides and halides in our tests, it missed measured formation enthalpies by 0.07 eV per atom and volumes by 1% on average. Its competing phases and elements may have used any of our builds. Put on one zero, their energies agreed within 0.13 meV per atom in nine of ten, but about one magnetic run in fifty ended in another state."}, "notes": ["A learned potential took the relaxation's first steps, and DFT finished it. No distortion of lower symmetry was looked for, except any that an order of spins or orbitals brings, so the crystal may be unstable against one.", "The hull is built from a list of measured and predicted phases of these elements, in the same method. Most of those were relaxed by a learned potential and then loosely by DFT, which in a few left the potential's cell as it was.", "In our tests the cohesive energies of 22 transition metals missed by 0.4 eV per atom on average, and a compound carries its elements' errors in proportion.", "A label such as O1 counts that element's sites, in the structure's order.", "The formation energy is relative to fcc Ca, fcc Cu and O₂ molecules.", "Its gap is called direct or indirect in the zone of the magnetic cell, which is twice as large as the crystal's primitive cell and folds its bands.", "r²SCAN can choose the wrong magnetic order, or give one to a crystal that really has none."], "caution": "Some of these results are doubtful; see the notes after them.", "structure": {"cell": {"a": 3.478, "b": 4.422, "c": 6.667, "beta": 104.43}, "sites": [["Ca", "2e", 0.2438, 0.25, 0.3585], ["Cu", "2e", 0.2817, 0.25, 0.8676], ["O", "2e", 0.6559, 0.25, 0.1203], ["O", "2e", 0.8694, 0.25, 0.6241]], "relaxed_in": "r²SCAN", "before_relaxation": {"source": "a calculated one from the Open Quantum Materials Database", "space_group": "P2_1/m", "cell": {"a": 3.443, "b": 4.441, "c": 6.516, "beta": 103.1}, "sites": [["Ca", "2e", 0.2465, 0.25, 0.3552], ["Cu", "2e", 0.2736, 0.25, 0.865], ["O", "2e", 0.6681, 0.25, 0.1121], ["O", "2e", 0.8574, 0.25, 0.6221]]}}, "values": {"formation_energy_eV_per_atom": -1.913, "energy_above_hull_meV_per_atom": 99, "cohesive_energy_eV_per_atom": 4.83, "band_gap_eV": 1.07, "gap_is_direct": false, "least_direct_gap_eV": 1.16, "density_g_per_cm3": 4.54, "volume_Å3_per_atom": 12.41, "magnetic_order": "antiferromagnetic", "kind_of_order_is_decided_in_this_method": true, "net_moment_μB_per_formula_unit": 0.0, "dimensions_of_bonding": 3, "is_polar": false, "nearest_neighbours_Å": {"Cu–O": 1.85, "Ca–O": 2.25}, "neighbours": {"Ca": "6 O at 2.25 to 2.45 Å [CaO₆ octahedron, angles 80 to 100°]", "Cu": "4 O (1 at 1.85, 1 at 1.88 and 2 at 2.22 Å, the nearest two 175° apart) [CuO₄ square, uneven bonds, angles 86 to 94°]", "O1": "3 Cu (1 at 1.85 and 2 at 2.22 Å) and 2 Ca at 2.26 and 2.39 Å", "O2": "1 Cu at 1.88 Å and 4 Ca (2 at 2.25, 1 at 2.44 and 1 at 2.45 Å)"}, "shortest_distances_of_other_pairs_Å": {"Cu–Cu": 3.0, "Ca–Cu": 3.02, "Ca–Ca": 3.15}, "lowest_mixture_of_other_formulas": [{"formula": "Ca2CuO3", "space_group": "Immm", "share_of_atoms": 0.6, "formation_energy_eV_per_atom": -2.418, "structure_is_from": "the Materials Project"}, {"formula": "CaCu3O4", "space_group": "Pm-3n", "share_of_atoms": 0.4, "formation_energy_eV_per_atom": -1.402, "structure_is_from": "the Materials Project"}], "energy_above_that_mixture_meV_per_atom": 99}, "measured": ["Measured on CaCuO2 (P4/mmm): band gap 1.5 eV."], "notes_on_the_results": {"notes": ["Through its 6 O, Ca shares edges with 6 Ca and 2 Cu, and corners with 2 Ca (Ca–O–Ca 158°) and 6 Cu. Through its 4 O, Cu shares edges with 2 Ca and 2 Cu, and corners with 6 Ca and 2 Cu (Cu–O–Cu 169°).", "Another structure of this formula, one from the Materials Project in space group P4/mmm, lies 91 meV per atom below the crystal. That structure has a formation energy of −2.004 eV per atom and 11.6 Å³ per atom, and is listed with 4 atoms in its primitive cell. On its own mesh of k-points, that structure's gap is 0.2 eV in r²SCAN (a full calculation may find another magnetic order, and a gap that differs by about 1 eV). The Materials Project or the COD lists a sample in that space group.", "In its magnetic order, a distortion strains the crystal by up to 0.2% and shifts atoms by up to 0.03 Å, which is averaged out in the structure that is given. Before that averaging, Cu has 4 O (2 at 1.85 to 1.88 and 2 at 2.17 to 2.27 Å).", "Without a U, the gap in r²SCAN of a compound with moments on an open d shell can be several times too narrow."]}, "run_times": {"relaxation_and_ground_state": ["The learned potential PET-MAD, first guess at the structure, which DFT may not use (8 atoms): 16 s on 4 vCPUs (AMD EPYC).", "r²SCAN single point, 4 runs (8 atoms): from 8 s (256 k-points, light settings) to 21 s (256 k-points, spin-polarised, light settings) on 4 vCPUs (AMD EPYC), summing to 54 s.", "r²SCAN single point, 14 runs (spin-polarised): from 8 s (16 atoms, 128 k-points, light settings) to 23 s (16 atoms, 210 k-points) on 16 vCPUs (AMD EPYC), summing to 2.8 min.", "r²SCAN relaxation, 3 runs (spin-polarised): from 12 s (16 atoms, 48 k-points, 7 steps) to 20 s (16 atoms, 100 k-points, 7 steps) on 16 vCPUs (AMD EPYC), summing to 47 s.", "r²SCAN single point with band energies, 4 runs (16 atoms, 210 k-points, spin-polarised): from 19 s (bands at 30 k-points) to 55 s (bands at 99 k-points) on 16 vCPUs, summing to 2.3 min.", "Together these used 99 vCPU-minutes."]}}